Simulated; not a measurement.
{"property": "core-level binding energies and their shifts (XPS)", "surface": "β-Si₃N₄(0001) with 6.0 NH₂ and 6.0 NH per nm²", "species": "Hf(OtBu)4 (tetrakis(tert-butoxo)hafnium), adsorbed whole. No atom of it is within bonding distance of the surface, and it has no ordinary hydrogen bond.", "structure_from": "r²SCAN+rVV10 in our DFT code relaxed it, after a search with a learned potential. It's the lowest structure found in which the adsorbate stays whole, and its reactions, which may lead lower, weren't searched for. In that functional it lies at -0.96 eV from the clean slab and the free adsorbate.", "series": ["Core levels after adsorption of compounds of Hf on β-Si₃N₄(0001) with 6.0 NH₂ and 6.0 NH per nm², changing the ligands", "Core levels after adsorption of Hf(OtBu)4 on the metals, nitrides and oxides that meet in selective deposition, changing the surface"], "slab": "The slab was cut from the bulk crystal, with five atomic planes. Its lowest layers are held at the bulk's places, and their cut bonds are capped with H. Its top was annealed with the learned potential PET-MAD-S 1.6, and r²SCAN+rVV10 then chose among several forms. Here its cell has 45 Si, 69 N, 81 H, Hf, 16 C and 4 O in all, on 1.50 nm², which makes 0.67 of the added species per nm². The crystal's own narrow channels run straight through the slab, to its held back.", "definition": "A binding energy is the energy that takes one electron out of that atom's core shell, with the other electrons relaxed and the nuclei held, as in the main line of an X-ray photoelectron spectrum (XPS). It counts from the clean face's vacuum level, with the substrate's own lines held where they are on the clean face, as spectra are aligned in practice. A measured spectrum counts from the sample's Fermi level, and so lies several eV lower, so it's the distances between the lines here, the substrate's included, that compare with one. A shift is this line less the other, so that a positive one is a higher binding energy. Its initial-state part is the change in the depth of the shell's Kohn–Sham level without a hole, and its final-state part is the rest, which is negative where the hole is better screened. Satellites, multiplets and vibrations are left out.", "method": "Plane-wave PAW DFT in VASP 6.6.1, in r²SCAN, HSE06 and PBEsol, all on that one structure, with a cutoff of 450 eV, real-space projectors, Gaussian smearing of 0.05 eV, the Γ point, and the Coulomb kernel cut off across the vacuum. The PAW files are Si_GW, N_GW, H, Hf_sv_GW, C and O. Each energy is the difference of two self-consistent total energies, with and without the hole (ΔSCF). The hole is spherical and has no spin, and the rest of the core is frozen. The runs have no spin. The electron leaves the slab. Our own classical correction turns the thin slab, with a hole in every cell, into a thick solid with one hole. It treats the hole as a charge in a layered dielectric (after Komsa and Pasquarello, Phys. Rev. Lett. 110, 095505, 2013), whose permittivity is the slab's own answer to a field in r²SCAN. With a hole the bands' fillings are held, with few or no empty bands, so VASP's warnings of too few bands and of their order are expected. The energy is minimised until a step gains under 3 meV, or for at most 16 steps (twice, if those still gain over 30), in PBEsol from the ground state's orbitals, and then in each other functional from the last one's. That aims at the state which grows out of the ground state, though where the hole pulls an empty level down, electrons can drift into it. Charges are Bader's, from critic2, and count the hole's own. They're only a rough guide to a shift, since a hole makes its atom's basin swell, and the border between two atoms of one element moves easily. So a species' gain of Bader electrons overstates what the hole draws from the slab, most of all where its atom is bonded to the surface. A bond here is a distance within about 0.4 Å of the sum of two covalent radii.", "scale": "The calculation gives only differences, so each functional is made to match one measured line of each element, which no shift depends on: Hf 4f7/2 at 14.2 eV from the Fermi level in hafnium (as given by the X-Ray Data Booklet), with HSE06 made to match r²SCAN on HfCl4 gas instead; O 1s at 539.9 eV in H2O gas (as given by Ozaki et al., 2016); C 1s at 290.84 eV in CH4 gas (as given by Wang and Chong, 2025); N 1s at 405.52 eV in NH3 gas (as given by Jana and Herbert, 2023); Si 2p3/2 at 107.1 eV in SiH4 gas (our estimate from the 107.3 eV that Ozaki et al., 2016 give for Si 2p, which we take for the doublet's centre). ", "known_errors": "Our lab check was on OH, water and small molecules on oxides, half of them on TiO₂. r²SCAN missed 14 measured shifts between two lines of one element in one sample by 0.30 eV on average, or 11% of their mean size (HSE06 by 0.31 eV and PBEsol by 0.29 eV), and by 1.1 at most, and had the right sign in 14 of the 14 of 0.2 eV or more. It missed 4 distances between lines of unlike elements by 0.34 eV on average, or 0.16% (HSE06 by 0.26 eV and PBEsol by 0.53 eV), and by 0.5 at most. That met our own marks. It had no case like this one, with such a species on this sort of substrate, so these values' errors may be larger. A transition metal's own line in a compound is less sure: r²SCAN missed 6 measured shifts of Ti, Cr, Fe and Co between gases by 0.45 eV on average, or 18% (HSE06 by 0.30 eV). The scale of Hf is set in a metallic crystal, and carries over to other materials less well. On such scales r²SCAN's binding energies of gases were off from measurements by -0.1 to +0.1 eV for Sn, -1.2 to -0.3 eV for Ti, -1.1 to -0.3 eV for Cr, +0.3 to +0.4 eV for Fe and +0.2 to +0.9 eV for Co (at most 0.3%), and no other element was tested. A distance between such a line and another element's has that error too, and shifts between like compounds should be surer. On the molecules by which we chose the PAW files, r²SCAN's shifts differed on average from those of all-electron PySCF, whose whole core relaxes, by 0.04 eV for Hf (2%; 3 molecules; 0.25 eV in the final-state part alone), 0.03 eV for O (2%; 8 molecules; 0.05 eV in the final-state part alone), 0.05 eV for C (1%; 10 molecules; 0.03 eV in the final-state part alone), 0.04 eV for N (1%; 8 molecules; 0.02 eV in the final-state part alone) and 0.18 eV for Si (7%; 6 molecules; 0.11 eV in the final-state part alone). In tests on a few insulators and semiconductors, a line moved by 0.03 eV on average and 0.16 at most with the holes twice as far apart, at the same coverage (21 holes, in PBEsol); by 0.03 eV on average and 0.10 at most with a thicker slab (9 holes, in PBEsol); by 0.01 eV on average and 0.08 at most with a finer k-mesh (15 holes, in PBEsol); by 0.03 eV on average and 0.13 at most with a cutoff of 600 eV and exact projectors (9 holes, in r²SCAN). Between our thin slabs of one compound, the distance of the substrate's own lines from each other varies by up to about 0.4 eV (0.7 in SrTiO₃). No shift of a surface species from a free molecule was checked against measurements, and such a one also has the error of the face's vacuum level. The lines are for this coverage, and include the field of the species in the other cells. In three PBEsol tests outside metals, a quarter of the coverage moved a line by 0.14 to 0.37 eV, or 14 to 27% of the species' change to the vacuum level. A line also depends on its structure: bonds 0.02 Å shorter moved one molecule's Hf 4f by 0.22 eV.", "substrate": {"about": "Its own lines are of a hole on one atom near the clean slab's middle, which is only 4 Å under its outermost atoms, moved by their initial-state shifts to the mean of that element's atoms there.", "binding_energy_eV": {"Si 2p3/2": {"r²SCAN": 104.67, "HSE06": 104.68, "PBEsol": 104.55}, "N 1s": {"r²SCAN": 400.42, "HSE06": 400.44, "PBEsol": 400.55}}, "standard_deviation_of_those_atoms'_levels_in_r²SCAN_eV": {"Si": 0.05, "N": 0.1}, "electronic_permittivity_in_the_slab's_middle_in_r²SCAN": 4.0, "change_of_the_vacuum_level_from_the_clean_face's_in_r²SCAN_eV": -0.35}, "lines": [{"line": "Hf 4f7/2", "atom": "Hf1", "which_is": "Hf in Hf(OtBu)4 (which has no bond to the surface), bonded to 4 O", "atoms_like_it_with_itself": 1, "bond_lengths_ang": {"O": [1.91, 1.94, 1.94, 1.94]}, "height_over_the_clean_face's_outermost_heavy_atom_ang": 3.8, "binding_energy_eV": {"r²SCAN": 20.72, "HSE06": 20.74, "PBEsol": 20.39}, "shifts": [{"from": "free Hf(OtBu)4's Hf bonded to 4 O", "eV": {"r²SCAN": -0.36, "HSE06": -0.35, "PBEsol": -0.38}, "initial-state_part_in_r²SCAN_eV": 0.31, "final-state_part_in_r²SCAN_eV": -0.67}], "in_r²SCAN": {"bader_charge_without_and_with_the_hole_e": [2.53, 2.67], "species'_gain_of_bader_electrons_with_the_hole": 0.05, "correction_for_the_hole's_images_already_included_eV": 2.74}}, {"line": "O 1s", "atom": "O2", "which_is": "O in Hf(OtBu)4 (which has no bond to the surface), bonded to C and Hf", "atoms_like_it_with_itself": 3, "bond_lengths_ang": {"C": [1.43], "Hf": [1.94]}, "height_over_the_clean_face's_outermost_heavy_atom_ang": 3.2, "binding_energy_eV": {"r²SCAN": 535.64, "HSE06": 535.63, "PBEsol": 535.74}, "shifts": [{"from": "free Hf(OtBu)4's O bonded to C and Hf", "eV": {"r²SCAN": -0.58, "HSE06": -0.57, "PBEsol": -0.6}, "initial-state_part_in_r²SCAN_eV": 0.19, "final-state_part_in_r²SCAN_eV": -0.77}], "in_r²SCAN": {"bader_charge_without_and_with_the_hole_e": [-1.22, -0.71], "species'_gain_of_bader_electrons_with_the_hole": 0.05, "correction_for_the_hole's_images_already_included_eV": 2.68}}, {"line": "O 1s", "atom": "O3", "which_is": "O in Hf(OtBu)4 (which has no bond to the surface), bonded to C and Hf", "atoms_like_it_with_itself": 1, "bond_lengths_ang": {"C": [1.42], "Hf": [1.91]}, "height_over_the_clean_face's_outermost_heavy_atom_ang": 5.7, "binding_energy_eV": {"r²SCAN": 536.13, "HSE06": 536.1, "PBEsol": 536.23}, "shifts": [{"from": "free Hf(OtBu)4's O bonded to C and Hf", "eV": {"r²SCAN": -0.1, "HSE06": -0.11, "PBEsol": -0.12}, "initial-state_part_in_r²SCAN_eV": 0.57, "final-state_part_in_r²SCAN_eV": -0.67}], "in_r²SCAN": {"bader_charge_without_and_with_the_hole_e": [-1.23, -0.71], "species'_gain_of_bader_electrons_with_the_hole": 0.05, "correction_for_the_hole's_images_already_included_eV": 2.87}}, {"line": "C 1s", "atom": "C4", "which_is": "C in Hf(OtBu)4 (which has no bond to the surface), bonded to O and 3 C", "atoms_like_it_with_itself": 3, "bond_lengths_ang": {"O": [1.43], "C": [1.52, 1.53, 1.53]}, "height_over_the_clean_face's_outermost_heavy_atom_ang": 3.3, "binding_energy_eV": {"r²SCAN": 291.08, "HSE06": 291.17, "PBEsol": 291.13}, "shifts": [{"from": "free Hf(OtBu)4's C bonded to O and 3 C", "eV": {"r²SCAN": -0.67, "HSE06": -0.68, "PBEsol": -0.72}, "initial-state_part_in_r²SCAN_eV": 0.1, "final-state_part_in_r²SCAN_eV": -0.77}], "in_r²SCAN": {"bader_charge_without_and_with_the_hole_e": [0.58, -0.52], "species'_gain_of_bader_electrons_with_the_hole": 0.05, "correction_for_the_hole's_images_already_included_eV": 2.68}}, {"line": "C 1s", "atom": "C5", "which_is": "C in Hf(OtBu)4 (which has no bond to the surface), bonded to O and 3 C", "atoms_like_it_with_itself": 1, "bond_lengths_ang": {"O": [1.42], "C": [1.53, 1.53, 1.53]}, "height_over_the_clean_face's_outermost_heavy_atom_ang": 7.1, "binding_energy_eV": {"r²SCAN": 291.68, "HSE06": 291.77, "PBEsol": 291.74}, "shifts": [{"from": "free Hf(OtBu)4's C bonded to O and 3 C", "eV": {"r²SCAN": -0.08, "HSE06": -0.08, "PBEsol": -0.12}, "initial-state_part_in_r²SCAN_eV": 0.46, "final-state_part_in_r²SCAN_eV": -0.54}], "in_r²SCAN": {"bader_charge_without_and_with_the_hole_e": [0.57, -0.52], "species'_gain_of_bader_electrons_with_the_hole": 0.05, "correction_for_the_hole's_images_already_included_eV": 3.0}}, {"line": "C 1s", "atom": "C6", "which_is": "C in Hf(OtBu)4 (which has no bond to the surface), bonded to 3 H and C", "atoms_like_it_with_itself": 12, "bond_lengths_ang": {"H": [1.09, 1.09, 1.09], "C": [1.53]}, "height_over_the_clean_face's_outermost_heavy_atom_ang": 3.1, "binding_energy_eV": {"r²SCAN": 289.33, "HSE06": 289.36, "PBEsol": 289.31}, "shifts": [{"from": "free Hf(OtBu)4's C bonded to 3 H and C", "eV": {"r²SCAN": -0.7, "HSE06": -0.69, "PBEsol": -0.76}, "initial-state_part_in_r²SCAN_eV": 0.15, "final-state_part_in_r²SCAN_eV": -0.85}], "in_r²SCAN": {"bader_charge_without_and_with_the_hole_e": [-0.01, -1.1], "species'_gain_of_bader_electrons_with_the_hole": 0.05, "range_of_the_like_atoms'_initial-state_shifts_from_this_one_eV": [-0.33, 0.26], "correction_for_the_hole's_images_already_included_eV": 2.65}}], "agreement_of_the_functionals": {"shifts_whose_sign_they_agree_on": 5, "shifts_whose_sign_they_disagree_on": 0, "other_shifts_within_0.1_eV_of_zero_in_one_or_more": 1, "their_mean_span": "0.04 eV, or 9% of the shifts' mean size"}, "structure": {"about": "In Å, with z along the outward normal. The atoms with lines are numbered, and the rest of the species and the slab's nearest atoms follow.", "cell_ang": [[13.158, 0.0, 0.0], [-6.579, 11.395, 0.0], [0.0, 0.0, 28.0]], "atoms": ["Hf1 0.00 0.00 0.00", "O2 0.94 -1.57 -0.64", "O3 0.00 0.01 1.91", "C4 2.12 -2.36 -0.46", "C5 0.00 0.01 3.33", "C6 -0.40 3.61 -0.70", "C 1.45 3.28 0.96", "C 0.99 3.01 -0.47", "C 2.00 3.55 -1.46", "O 0.89 1.60 -0.65", "H 1.55 4.35 1.14", "H 0.74 2.87 1.68", "H 2.42 2.81 1.13", "H 2.97 3.07 -1.31", "H 2.13 4.63 -1.33", "H 1.69 3.37 -2.49", "H -0.77 3.32 -1.69", "H -0.38 4.70 -0.63", "H -1.10 3.23 0.05", "C 2.12 -2.89 0.97", "C 2.08 -3.52 -1.45", "C 3.33 -1.46 -0.70", "H 1.23 -3.49 1.15", "H 3.00 -3.50 1.16", "H 2.12 -2.06 1.68", "H 2.08 -3.16 -2.48", "H 2.95 -4.17 -1.32", "H 1.18 -4.11 -1.29", "H 3.26 -1.00 -1.69", "H 3.35 -0.65 0.04", "H 4.26 -2.02 -0.63", "C 1.40 0.38 3.80", "C -0.39 -1.38 3.81", "C -1.02 1.05 3.80", "H 1.44 0.40 4.90", "H 2.12 -0.35 3.44", "H 1.68 1.36 3.43", "H 0.32 -2.12 3.44", "H -1.39 -1.65 3.44", "H -0.40 -1.42 4.90", "H -1.06 1.09 4.89", "H -0.75 2.04 3.43", "H -2.02 0.80 3.42", "C -4.08 -0.03 -1.46", "C -3.10 -0.64 -0.46", "C -2.94 -2.14 -0.69", "C -3.57 -0.37 0.96", "O -1.83 -0.03 -0.65", "H -5.08 -0.46 -1.33", "H -4.14 1.05 -1.31", "H -3.77 -0.22 -2.49", "H -3.90 -2.66 -0.62", "H -2.26 -2.57 0.05", "H -2.51 -2.33 -1.68", "H -4.55 -0.82 1.15", "H -3.64 0.71 1.13", "H -2.85 -0.79 1.68", "H -0.40 4.21 -3.71", "H 3.86 -1.76 -3.71", "H -3.44 -2.47 -3.71", "H 0.76 2.66 -4.62", "H 1.94 -1.99 -4.62", "H -2.68 -0.69 -4.62", "H -0.01 -1.91 -2.93", "H 1.66 0.94 -2.93", "H -1.64 0.96 -2.93", "H -0.19 5.68 -2.95", "H -4.82 -3.02 -2.95", "H 5.03 -2.68 -2.95", "N -0.10 -2.43 -3.80", "N 2.15 1.11 -3.80", "N -2.04 1.30 -3.80", "H -2.72 2.02 -3.65", "H -0.39 -3.38 -3.64", "H 3.12 1.34 -3.64", "N -0.09 5.17 -3.81", "N -4.43 -2.68 -3.81", "N 4.53 -2.51 -3.81", "H -4.62 1.82 -4.60", "H 0.74 -4.92 -4.60", "H 3.89 3.09 -4.60"]}, "run_times": ["the ground state of a slab in VASP, in PBEsol and then r²SCAN and then HSE06, with its answer to a field (216 atoms): 3,481 s on 16 vCPUs (AMD EPYC).", "a core hole of a slab in VASP, in PBEsol and then r²SCAN and then HSE06, 6 runs (216 atoms): 1,386 to 3,091 s each on 16 vCPUs (AMD EPYC, Intel Xeon)."]}